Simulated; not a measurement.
{"formula": "Ag2WO4", "space_group": "Pnnm", "property": "relaxed structure and ground state", "method": {"name": "revPBE", "program": "dft", "in_general": "The crystal is relaxed with density functional theory in a plane-wave PAW code, using revPBE, a GGA functional, with spin. DFT starts from a learned potential's guess (PET-MAD or PET-OMat) where that lies near the starting structure, and from the starting structure too where the guess goes far. A few collinear magnetic orders are tried wherever a moment survives, and the relaxation keeps the starting symmetry unless such an order lowers it. All this is at 0 K, for perfectly ordered crystals, without zero-point energy, spin–orbit coupling, a Hubbard U or long-range dispersion forces."}, "values": {"volume_Å3_per_atom": 15.75, "density_g_per_cm3": 6.98, "formation_energy_eV_per_atom": -1.159, "band_gap_eV": 1.83, "least_direct_gap_eV": 1.85, "magnetic_order": "none"}, "structure": {"cell": {"a": 6.121, "b": 10.454, "c": 13.783}, "sites": [["Ag", "2a", 0, 0, 0], ["Ag", "2c", 0, 0.5, 0], ["Ag", "4e", 0, 0, 0.2975], ["Ag", "8h", 0.005, 0.2328, 0.133], ["W", "4f", 0, 0.5, 0.3687], ["W", "4g", 0.4848, 0.7288, 0], ["O", "4g", 0.292, 0.3829, 0], ["O", "4g", 0.3392, 0.9153, 0], ["O", "8h", 0.1635, 0.6536, 0.3994], ["O", "8h", 0.1829, 0.174, 0.399], ["O", "8h", 0.1998, 0.4345, 0.2886]], "relaxed_in": "revPBE", "starting_structure": "a calculated one from the Materials Project", "before_relaxation": {"space_group": "Pnn2", "cell": {"a": 5.95, "b": 11.164, "c": 12.305}, "sites": [["Ag", "2a", 0, 0, 0], ["Ag", "2a", 0, 0, 0.3267], ["Ag", "2a", 0, 0, 0.6621], ["Ag", "2b", 0, 0.5, 0.3111], ["Ag", "4c", 0.0132, 0.2458, 0.1433], ["Ag", "4c", 0.0204, 0.2378, 0.4981], ["W", "2b", 0, 0.5, 0.6748], ["W", "2b", 0, 0.5, 0.964], ["W", "4c", 0.0359, 0.2494, 0.8216], ["O", "4c", 0.1276, 0.8109, 0.9366], ["O", "4c", 0.1354, 0.8114, 0.7086], ["O", "4c", 0.1497, 0.5872, 0.8205], ["O", "4c", 0.1858, 0.5795, 0.5821], ["O", "4c", 0.1921, 0.5751, 0.0567], ["O", "4c", 0.1985, 0.3666, 0.709], ["O", "4c", 0.2005, 0.3657, 0.9319], ["O", "4c", 0.2111, 0.6539, 0.3179]]}}, "notes_on_the_results": {"notes": ["Relaxed Ag₂WO₄: space group Pnnm, 56 atoms in the primitive cell, 15.75 Å³ per atom, 6.98 g/cm³", "The crystal began in space group Pnn2 with 56 atoms in the primitive cell, and ended within 0.03 Å of this higher symmetry.", "Neighbours: Ag1 has 6 O (2 at 2.26 and 4 at 2.96 Å, the nearest two 180° apart) and 4 Ag at 3.05 Å [4 more O at 3.51 Å]. Ag2 has 6 O (2 at 2.17 and 4 at 3.00 Å, the nearest two 180° apart). Ag3 has 4 O (2 at 2.29 and 2 at 2.55 Å) [AgO₄ tetrahedron, uneven bonds, angles 98 to 118°]. Ag4 has 4 O (2 at 2.24, 1 at 2.78 and 1 at 2.98 Å, the nearest two 157° apart) and 1 Ag at 3.05 Å [AgO₄, all to one side, with angles of 62 to 165°; 2 more O at 3.19 to 3.24 Å]. W1 has 6 O (2 at 1.78, 2 at 1.94 and 2 at 2.24 Å) [WO₆ octahedron, uneven bonds, angles 72 to 104°]. W2 has 6 O (3 at 1.80 to 1.82 and 3 at 2.14 to 2.15 Å) [WO₆ octahedron, uneven bonds, angles 72 to 103°]. O1 has 1 W at 1.80 Å and 3 Ag (1 at 2.17 and 2 at 2.98 Å). O2 has 3 W (1 at 2.14 and 2 at 2.24 Å) and 1 Ag at 2.26 Å. O3 has 2 W at 1.94 and 2.15 Å and 2 Ag at 2.24 and 2.96 Å. O4 has 1 W at 1.82 Å and 3 Ag (1 at 2.24, 1 at 2.55 and 1 at 3.00 Å). O5 has 1 W at 1.78 Å and 2 Ag at 2.29 and 2.78 Å. The shortest W–W distance is 3.36 Å and Ag–W 3.54 Å.", "DFT ends in this structure both from the starting structure and from a learned potential's guess.", "Formation energy: −1.159 eV per atom, from fcc Ag (space group Fm-3m), bcc W (space group Im-3m) and O₂ molecules.", "Magnetism: no moments survive from a start with parallel spins.", "Band gap (revPBE): 1.83 eV, indirect, from a point near k = (0.13, 0.22, 0.17) to a point near k = (0, 0.31, 0). At their nearest, the two edges' k-points lie 0.16 Å⁻¹ apart. The least direct gap is 1.85 eV, at a point near k = (0, 0.31, 0). Here k is in the reciprocal axes of the conventional cell."]}, "run_times": {"this_calculation": ["The learned potential PET-MAD, first guess at the structure, which DFT may not use (56 atoms): 23 s on 4 vCPUs (Intel Xeon).", "revPBE single point, 2 runs (56 atoms, 12 k-points, spin-polarised): 3.7 to 4.5 min each on 4 vCPUs (Intel Xeon).", "revPBE relaxation, 5 runs (56 atoms): from 13 s (8 k-points, 2 steps) to 40 s (12 k-points, 2 steps) on 16 vCPUs, summing to 2.7 min.", "revPBE single point with band energies, 2 runs (56 atoms, 12 k-points): 35 s (bands at 23 k-points) and 56 s (bands at 41 k-points) on 16 vCPUs (AMD EPYC).", "Together these used 1.7 vCPU-hours."]}}